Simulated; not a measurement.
{"formula": "Ca3AsN", "space_group": "Pnma", "property": "point defect", "of": {"defect": "O on As's site"}, "method": {"name": "r²SCAN supercell at one k-point, searched from several starting structures in PBEsol, relaxed in VASP, given its energies by single points in our DFT code, corrected for its size, and set against HSE06's band edges", "program": "VASP 6.6.1 for the supercells' structures, with our DFT code for their energies, our DFT code for the band edges and the permittivity, and pydefect 0.10.1 for the correction", "known_error": "Twenty donors' levels were 0.15 eV from measured ones on average, but the seven deeper than 0.1 eV were 0.4 off and the worst 1.4; formation energies were 0.5 eV off for Schottky and Frenkel pairs, nearly all in halides, and a like calculation of neutral oxygen vacancies was 0.8 eV off. All those tests but the oxygen vacancies' had VASP's energies for the supercells, and not our DFT code's. The cells weren't relaxed again in our DFT code, which would usually change the energies only slightly. A capture's relaxation and emission peak are more sensitive to that."}, "notes": ["Charges from +1 to −1 were calculated, in a supercell of 60 atoms whose images lie 9.5 Å apart. There, at one mean-value k-point, away from Γ, VASP relaxed eleven defect structures with PBEsol, and then, with r²SCAN, the best at each charge that the defect held. A relaxation stops, often at its first step in the second functional, once it is predicted to gain under 4 meV more in the first or 8 meV in the second, and that gain is counted. One that runs out of steps may have up to 50 meV left. The size correction (after Kumagai and Oba) uses a static permittivity of 23 to 26 by axis.", "N₂ and O₂ are taken as no richer than at 1000 K and 1 bar, and all else is at 0 K.", "Only the nearest neighbours are listed, so longer bonds may be left out.", "The remaining notes are on the crystal's structure and ground state.", "The gap in r²SCAN is typically 20 to 30% too narrow, by our tests."], "values": {"host_band_gap_eV": 1.7, "stable_charges": [1, 0, -1], "transition_levels": [{"charges": "+1/0", "above_valence_band_eV": 1.1, "below_conduction_band_eV": 0.6}, {"charges": "0/-1", "above_valence_band_eV": 1.51, "below_conduction_band_eV": 0.19}], "formation_energy_with_fermi_level_at_valence_band_top_eV": {"+1": 1.16, "0": 2.26, "-1": 3.78}, "formation_energy_with_fermi_level_in_mid_gap_eV": 2.01, "growth_for_these_energies": {"favours_the_defect": "most", "chemical_potentials_from_elements_at_0_K_eV": {"O": -6.44, "As": -3.79}, "in_equilibrium_with": ["solid Ca₂N from the Materials Project", "solid CaO from the Materials Project"]}, "unpaired_electrons": {"+1": 0, "0": 1, "-1": 0}, "capture_of_a_carrier": {"charge_before": 0, "captures": "hole", "zero_phonon_line_eV": 1.1, "relaxation_energy_eV": 0.63, "mean_phonon_energy_meV": 34, "huang_rhys_factor": 18.6, "classical_barrier_to_nonradiative_capture_eV": 0.09, "emission_peak_if_radiative_eV": 0.47, "emission_width_at_300_K_eV": 0.46}}, "structure": {"cell": {"a": 6.699, "b": 9.502, "c": 6.701}, "sites": [["Ca", "4c", 0.0062, 0.25, 0.0396], ["Ca", "8d", 0.2186, 0.0204, 0.7186], ["As", "4c", 0.4834, 0.25, -0.0019], ["N", "4a", 0, 0, 0]], "relaxed_in": "r²SCAN", "starting_structure": "a measured one from the Crystallography Open Database"}, "ground_state": {"method": "r²SCAN", "program": "our DFT code", "energy_above_hull_meV_per_atom": 0, "magnetic_order": "none"}, "notes_on_the_results": {"notes": ["Aligned by the mean electrostatic potential, HSE06's valence-band top lies 0.32 eV below r²SCAN's, and its conduction-band bottom 0.13 eV above r²SCAN's, whose gap is 1.25 eV with the supercell's settings. Unless it is said below, a deep level stays put while those edges move, so its depth changes by that edge's shift.", "The formation energies and levels are from single points in our DFT code with r²SCAN, at the same k-point, on the structures that VASP relaxed: the perfect cell's and the defect's at charges of +1, 0 and −1. The elements' energies are our DFT code's too, as the chemical potentials are. The structures, the spins, the orbitals that decide which states count and the relaxation that follows a capture are VASP's. So are r²SCAN's own gap and band edges above.", "At a charge of +1, it has 4 Ca at 2.36 to 2.41 Å, where As had 10 Ca at 3.06 to 3.61 Å (of which 6 Ca are now 4.05 to 4.56 Å away), and lies 1.1 Å off the site. At a charge of 0, with one unpaired electron and 39% of the atoms' spin on one O and two Ca, it has 5 Ca at 2.26 to 3.28 Å, where As had 10 Ca at 3.06 to 3.61 Å (of which 6 Ca are now 3.68 to 4.97 Å away), and lies 1.6 Å off the site. At a charge of −1, it has 5 Ca at 2.20 to 3.38 Å, where As had 10 Ca at 3.06 to 3.61 Å (of which 6 Ca are now 3.66 to 5.07 Å away), and lies 1.8 Å off the site.", "At a charge of 0 the defect can capture a hole from the valence-band top, which frees 1.10 eV. The atoms then move, by 5.9 amu^½ Å in mass-weighted distance, and give 0.63 eV to phonons, so the emission peaks at 0.47 eV. Of that relaxation, 0.19 eV is the correction for the cell's size, mostly for the ions' polarisation beyond it. The motion and its forces are only those within the cell. By the forces that set off that motion, the phonons' mean energy is 34 meV, and so the Huang–Rhys factor is 19. That makes the band 0.35 eV wide at half its height in the cold, and 0.46 eV at 300 K. The two states' parabolas cross 0.09 eV up, which is the classical barrier to capture without light. Any error in HSE06's gap passes into these energies. Stiff modes rule the phonons' mean energy, so the Huang–Rhys factor is a lower bound. In our tests in GaN, this method's emission peaks were 0.15 to 0.9 eV too low."]}, "run_times": {"this_property": ["Our DFT code, r²SCAN single point (20 atoms, 24 k-points): 12 s on 4 vCPUs (Intel Xeon).", "Our DFT code, HSE06 single point (20 atoms, 32 k-points): 69 s on 32 vCPUs (Intel Xeon).", "Our DFT code, r²SCAN single point with band energies (20 atoms, 54 k-points, bands at 4 k-points): 23 s on 4 vCPUs (Intel Xeon).", "Our DFT code, r²SCAN DFPT Γ-point phonons, permittivity and Born charges with their ground state (20 atoms, 72 k-points, further k-points of its own for the field's response): 3.4 min on 16 vCPUs (AMD EPYC).", "pydefect, finite-size charge corrections, 12 runs: 2 to 3 s each on 4 vCPUs (AMD EPYC), summing to 31 s.", "Our DFT code, r²SCAN single point, 4 runs (60 atoms, 1 k-point): from 62 s to 69 s (spin-polarised) on 4 vCPUs (Intel Xeon), summing to 4.4 min.", "Its runs, timed or not, include those on the perfect crystal, and any on an element, but not those behind its hull of competing phases."]}}